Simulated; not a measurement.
{"formula": "C14H16F2N2O3", "space_group": "P-1", "property": "orbital make-up of the electronic states", "method": {"name": "r²SCAN+rVV10, with Löwdin's projections of the states", "program": "our DFT code", "known_error": "In our tests on 61 crystals, our DFT code and VASP agreed within 0.05 eV on a centre and 1 point on a share nine times in ten, but another choice of orbitals often changes a share by 10 to 60% of itself, and typically moves a centre by 0.1 eV, or by 0.3 for an early metal's d and 0.7 for a metal's p."}, "notes": ["Our DFT code projects the states on free atoms' orbitals, made orthogonal by Löwdin's method, and our own script averages over energy, so counts and shares are approximate.", "A shell's centre is the mean energy of the middle 80% of its filled states, over all its element's atoms, and its marks are the means around their 10% and 90% points. Its count includes its share of the bonds, so a formally empty shell has one too.", "Energies are from the valence-band top, and states are counted down to −12 eV. A shell may have gaps between its marks, so its centre is a mean and needn't be a level. Weight in a distant band can pull a mark far out, and the centre too.", "The shares of the highest filled and the lowest empty state are means over any states that are degenerate with them. Those within 0.3 eV can differ, since a flatter band nearby can outweigh that state.", "The rest of the states lies in shells that aren't named, such as most elements' outer s, or in no orbital, as between the atoms.", "The remaining notes are on the crystal's structure and ground state.", "In a crystal of molecules, the gap in r²SCAN+rVV10 was typically 35 to 45% narrower than by G₀W₀ in our tests."], "caution": "Some of these results are doubtful; see the notes after them.", "values": {"filled_shells": {"C 2p": {"electrons_per_atom": 2.6, "centre_eV": -6.07, "lower_mark_eV": -9.8, "upper_mark_eV": -2.5}, "H 1s": {"electrons_per_atom": 0.7, "centre_eV": -6.05, "lower_mark_eV": -9.9, "upper_mark_eV": -3.4}, "O 2p": {"electrons_per_atom": 4.5, "centre_eV": -4.58, "lower_mark_eV": -8.3, "upper_mark_eV": -1.8}, "N 2p": {"electrons_per_atom": 3.2, "centre_eV": -5.29, "lower_mark_eV": -9.9, "upper_mark_eV": -0.7}, "F 2p": {"electrons_per_atom": 5.2, "centre_eV": -6.83, "lower_mark_eV": -10.2, "upper_mark_eV": -4.2}}, "shares_within_0.3_eV_of_the_valence_band_top_percent": {"C 2p": 47, "N 2p": 40, "H 1s": 10, "O 2p": 1, "the rest": 2}, "shares_within_0.3_eV_of_the_conduction_band_bottom_percent": {"C 2p": 68, "O 2p": 13, "H 1s": 6, "N 2p": 4, "F 2p": 2, "the rest": 7}, "shares_of_the_highest_filled_state_percent": {"C 2p": 44, "N 2p": 43, "H 1s": 10, "O 2p": 1, "the rest": 2}, "shares_of_the_lowest_empty_state_percent": {"C 2p": 74, "O 2p": 8, "H 1s": 5, "F 2p": 3, "the rest": 9}}, "structure": {"cell": {"a": 8.396, "b": 8.479, "c": 9.628, "alpha": 104.17, "beta": 96.19, "gamma": 98.45}, "sites": [["C", "2i", 0.0034, 0.0567, 0.2094], ["C", "2i", 0.0736, 0.7939, 0.202], ["C", "2i", 0.0808, 0.2335, 0.9102], ["C", "2i", 0.1398, 0.0682, 0.8805], ["C", "2i", 0.1717, 0.5888, 0.4725], ["C", "2i", 0.213, 0.3717, 0.9053], ["C", "2i", 0.2664, 0.0588, 0.3398], ["C", "2i", 0.267, 0.1542, 0.48], ["C", "2i", 0.2826, 0.6459, 0.8964], ["C", "2i", 0.3272, 0.5135, 0.2703], ["C", "2i", 0.4024, 0.2558, 0.5667], ["C", "2i", 0.418, 0.0695, 0.2927], ["C", "2i", 0.4411, 0.8327, 0.626], ["C", "2i", 0.447, 0.734, 0.4859], ["H", "2i", 0.0484, 0.7472, 0.2948], ["H", "2i", 0.0465, 0.2645, 1.0189], ["H", "2i", 0.0773, 0.5052, 0.3904], ["H", "2i", 0.1233, 0.6979, 0.5233], ["H", "2i", 0.1706, 0.737, 0.1554], ["H", "2i", 0.182, 0.0334, 0.9781], ["H", "2i", 0.2023, 0.525, 0.5557], ["H", "2i", 0.2057, 0.4533, 0.215], ["H", "2i", 0.218, 0.7457, 0.888], ["H", "2i", 0.2415, 0.0701, 0.8183], ["H", "2i", 0.3431, 0.6104, 0.8019], ["H", "2i", 0.3296, 0.8316, 0.6725], ["H", "2i", 0.3908, 0.5749, 0.1997], ["H", "2i", 0.373, 0.6778, 0.9934], ["H", "2i", 0.3935, 0.417, 0.2911], ["H", "2i", 0.3902, 0.3245, 0.674], ["O", "2i", 0.0139, 0.2072, 0.2438], ["O", "2i", 0.1573, 0.51, 0.8992], ["O", "2i", 0.3553, 0.3601, 0.9079], ["N", "2i", 0.1215, 0.9741, 0.2476], ["N", "2i", 0.3111, 0.6313, 0.4033], ["F", "2i", 0.1248, 0.1479, 0.5331], ["F", "2i", 0.4248, -0.0188, 0.1571]], "relaxed_in": "r²SCAN+rVV10", "starting_structure": "a measured one from the Crystallography Open Database"}, "ground_state": {"method": "r²SCAN+rVV10", "program": "our DFT code", "energy_above_hull_meV_per_atom": 259, "magnetic_order": "none"}, "notes_on_the_results": {"notes": ["What a shell has below the lowest energy that is counted, as in the 2s bands of N, O and F, is left out, so its count can be short. That limit may run through a band here, so the marks and centres of F 2p may depend on it.", "The remaining notes are on the crystal's structure and ground state.", "Its volume ends 8% smaller and its cell's c ends 9% shorter than in the measured structure from which it began. The calculation leaves out thermal and zero-point expansion."]}, "run_times": {"this_property": ["Our DFT code, r²SCAN+rVV10 single point with density of states (74 atoms, 3×3×3 k-mesh, 294-point k-mesh for the density of states): 3.4 min on 16 vCPUs (Intel Xeon)."]}}